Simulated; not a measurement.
{"formula": "RhZn", "space_group": "Pm-3m", "property": "core-level shift in X-ray photoemission", "of": {"line": "Zn 2p", "reference": "zinc, in space group 194"}, "method": {"name": "r²SCAN without spin–orbit coupling, with a core electron lifted to the Fermi level on one atom in a supercell of 32 atoms, and the valence electrons relaxed (ΔSCF). Our own script subtracts the reference crystal's result", "program": "VASP 6.6.1", "known_error": "In our tests on 43 lines of metals it missed the measured shifts by 0.3 eV on average, and Pd's and Pt's in intermetallics were about 0.6 too high."}, "notes": ["A positive shift is a higher binding energy than the reference's. The initial-state part is from the level's depth in the ground state, and the screening part is positive where the hole is screened less well than in the reference. Satellites, vibrations and surfaces are left out.", "The level's depth is from the crystal's own cell, and the screening part from two runs of the supercell with the same settings, with the hole and without. There the hole's atom is a species of its own, and the others may have softer PAW files.", "The reference was calculated at its measured structure."], "values": {"binding_energy_from_the_fermi_level_eV": 1020.45, "binding_energy_shift_eV": -1.35, "initial_state_part_eV": -1.42, "screening_part_eV": 0.07, "counted_from": "the Fermi level", "reference_counted_from": "the Fermi level"}, "structure": {"cell": {"a": 2.985}, "sites": [["Rh", "1a", 0, 0, 0], ["Zn", "1b", 0.5, 0.5, 0.5]], "relaxed_in": "r²SCAN", "starting_structure": "a calculated one from the Materials Project"}, "ground_state": {"method": "r²SCAN", "program": "our DFT code", "energy_above_hull_meV_per_atom": 0, "magnetic_order": "none"}, "run_times": {"this_property": ["VASP, r²SCAN ground state with its core levels, 2 runs (2 atoms): 15 s (8,788 k-points) and 24 s (8,750 k-points) on 16 vCPUs (AMD EPYC).", "VASP, r²SCAN ΔSCF core-level binding energy from a ground state and a core-hole run, 2 runs (4×4×4 k-mesh): 3.7 min (32 atoms) and 4.3 min (36 atoms) on 16 vCPUs.", "Together these used 2.3 vCPU-hours.", "Its runs, timed or not, include those on its reference."]}}